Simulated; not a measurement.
{"formula": "KZnCrCl6", "space_group": "P-31c", "property": "relaxed structure and formation energy", "method": {"name": "r²SCAN+U+rVV10 (U = 1 eV on Cr)", "program": "dft", "known_error": "On oxides and halides with a U in our tests, it missed measured formation enthalpies by 0.03 eV per atom and volumes by 2% on average. Its competing phases and elements may have used any of our builds. Put on one zero, their energies agreed within 0.13 meV per atom in nine of ten, but about one magnetic run in fifty ended in another state."}, "notes": ["A learned potential took the relaxation's first steps, and DFT finished it. No distortion of lower symmetry was looked for, except any that an order of spins or orbitals brings, so the crystal may be unstable against one.", "The hull is built from a list of measured and predicted phases of these elements, in the same method. Most of those were relaxed by a learned potential and then loosely by DFT, which in a few left the potential's cell as it was.", "The energies of the metals with a U, and of O₂, F₂ and Cl₂, each have a shift that is fitted to measured formation enthalpies.", "The formation energy is relative to bcc K, hcp Zn, Cr's fitted energy and Cl₂'s fitted energy.", "Our list of phases has no other structure of this formula, so none was compared.", "In our tests on five chlorides and bromides, the gap in r²SCAN with a U was up to 1.5 eV too narrow.", "r²SCAN+U+rVV10 can choose the wrong magnetic order, or give one to a crystal that really has none."], "caution": "Some of these results are doubtful; see the notes after them.", "structure": {"cell": {"a": 6.223, "c": 13.672}, "sites": [["K", "2b", 0, 0, 0], ["Zn", "2c", "1/3", "2/3", 0.25], ["Cr", "2d", "2/3", "1/3", 0.25], ["Cl", "12i", 0.011, 0.3719, 0.6505]], "relaxed_in": "r²SCAN+U+rVV10 (U = 1 eV on Cr)", "before_relaxation": {"source": "a calculated one from the Alexandria database", "space_group": "P-31c", "cell": {"a": 6.336, "c": 14.03}, "sites": [["K", "2b", 0, 0, 0], ["Zn", "2c", "1/3", "2/3", 0.25], ["Cr", "2d", "2/3", "1/3", 0.25], ["Cl", "12i", 0.0143, 0.3781, 0.6526]]}}, "values": {"formation_energy_eV_per_atom": -1.58, "energy_above_hull_meV_per_atom": 20, "band_gap_eV": 2.97, "gap_is_direct": true, "least_direct_gap_eV": 2.97, "density_g_per_cm3": 2.67, "volume_Å3_per_atom": 25.48, "magnetic_order": "ferromagnetic", "kind_of_order_is_decided_in_this_method": false, "net_moment_μB_per_formula_unit": 3.0, "dimensions_of_bonding": 3, "is_polar": false, "nearest_neighbours_Å": {"Cr–Cl": 2.36, "Zn–Cl": 2.45, "K–Cl": 3.07}, "neighbours": {"K": "6 Cl at 3.07 Å [KCl₆ octahedron, angles 80 to 100°]", "Zn": "6 Cl at 2.45 Å [ZnCl₆ octahedron, angles 81 to 95°]", "Cr": "6 Cl at 2.36 Å [CrCl₆ octahedron, angles 85 to 95°]", "Cl": "1 Cr at 2.36 Å, 1 Zn at 2.45 Å (Cr–Cl–Zn 97°) and 1 K at 3.07 Å"}, "shortest_distances_of_other_pairs_Å": {"Zn–Cr": 3.59}, "lowest_mixture_of_other_formulas": [{"formula": "CrCl3", "space_group": "R-3", "share_of_atoms": 0.444, "formation_energy_eV_per_atom": -1.428, "structure_is_from": "the Materials Project"}, {"formula": "K2ZnCl4", "space_group": "Pna2_1", "share_of_atoms": 0.389, "formation_energy_eV_per_atom": -1.903}, {"formula": "ZnCl2", "space_group": "P4_2/nmc", "share_of_atoms": 0.167, "formation_energy_eV_per_atom": -1.349, "structure_is_from": "the Materials Project"}], "energy_above_that_mixture_meV_per_atom": 20}, "notes_on_the_results": {"notes": ["Another state ties with parallel spins, which are shown by convention.", "The lowest orders that were compared lie within 1 meV per magnetic atom of each other, so in this method the crystal would order only below about 10 K, if at all, unless other pairs of spins couple more strongly.", "Through its 6 Cl, Zn shares edges with 3 Cr. Through its 6 Cl, Cr shares edges with 3 Zn. That count leaves out K.", "The magnetic order is undecided, since the lowest states are too close to rank with confidence.", "The gap depends on the order: in r²SCAN+U+rVV10 and on the same k-points, another state, with opposed spins and no net moment, has a gap that is 0.06 eV wider.", "Occupations of the d shells' natural orbitals, out of 1 for each spin, with U = 1 eV on Cr: Cr, majority 0.98 × 3, 0.37 × 2 and minority 0.25 × 2, 0.08 × 2, 0.07.", "The band gap is direct, at a point near k = (0.62, −0.29, 0.33). Both edges of the gap belong to the majority spin. The conduction bands are as low at a point near k = (0.29, 0.29, 0.33), to within 0.01 eV. Here k is in the reciprocal axes of the conventional cell."]}, "run_times": {"relaxation_and_ground_state": ["The learned potential PET-OMat, first guess at the structure, which DFT may not use (18 atoms): 9 s on 4 vCPUs (AMD EPYC).", "r²SCAN+U+rVV10 single point, 3 runs (18 atoms, 32 k-points, spin-polarised): from 29 s (light settings) to 38 s on 4 vCPUs (Intel Xeon), summing to 1.7 min.", "r²SCAN+U+rVV10 single point, 7 runs (spin-polarised): from 17 s (36 atoms, 16 k-points, light settings) to 47 s (36 atoms, 48 k-points) on 16 vCPUs (Intel Xeon), summing to 3.3 min.", "r²SCAN+U+rVV10 relaxation (18 atoms, 32 k-points, spin-polarised, 6 steps): 17 s on 16 vCPUs (Intel Xeon).", "r²SCAN+U+rVV10 single point (18 atoms, 32 k-points, light settings): 43 s on 4 vCPUs (Intel Xeon).", "r²SCAN+U+rVV10 single point with band energies, 2 runs (18 atoms, 96 k-points, spin-polarised): 27 s (bands at 40 k-points) and 32 s (bands at 25 k-points) on 16 vCPUs (Intel Xeon).", "Together these used 84 vCPU-minutes."]}}